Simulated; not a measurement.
{"material": "amorphous As₃₈Ge₃₂Te₃₀", "nominal_atomic_percent": {"As": 38.0, "Ge": 32.0, "Te": 30.0}, "how_its_cells_were_made": "A learned potential (a NEP) cooled 6 melts of about 100 atoms (starting temperature 1200 K) at 0.7 K/ps, under 0.3 GPa, and another, PET-MAD, annealed them. VASP, in r²SCAN+rVV10 without spin, then relaxed each glass's atoms and volume at 0 K. The melts were cooled under a load, which was chosen to bring six trial glasses near their measured densities. So fast a quench leaves more disorder than a real glass has, and the composition may really crystallise or unmix.", "cell": "Number 3 of 6. One cell's values scatter about the glass's.", "atoms_in_the_cell": {"As": 38, "Ge": 32, "Te": 30}, "structure": {"method": "A learned potential's quench, last relaxed in r²SCAN+rVV10 by our DFT code.", "cubic_cell_side_angstrom": 14.289, "positions_angstrom": {"As": [[4.17, 13.11, 1.84], [3.25, 7.05, 11.79], [12.47, 3.16, 0.42], [8.67, 8.92, 0.78], [12.03, 3.92, 10.83], [5.58, 0.61, 2.93], [9.7, 3.57, 11.51], [7.63, 10.26, 10.29], [11.35, 14.06, 2.49], [9.48, 13.77, 7.12], [3.51, 13.16, 12.76], [13.91, 10.0, 6.08], [6.1, 9.06, 11.83], [11.58, 11.22, 0.73], [5.98, 10.65, 3.31], [8.7, 1.67, 4.31], [1.6, 5.76, 10.36], [0.05, 6.34, 4.56], [5.89, 7.33, 8.89], [3.64, 11.55, 3.69], [8.0, 0.44, 2.29], [9.4, 8.78, 12.74], [4.67, 5.21, 9.22], [12.98, 13.77, 13.18], [14.15, 1.36, 12.02], [1.67, 7.36, 8.45], [10.6, 14.05, 9.32], [4.25, 8.69, 10.22], [6.99, 6.85, 11.1], [13.8, 6.93, 11.26], [7.97, 9.89, 6.51], [2.36, 2.25, 0.54], [11.17, 1.52, 4.2], [12.29, 6.98, 0.73], [5.86, 0.08, 6.14], [5.08, 5.35, 11.66], [0.19, 8.78, 9.8], [5.35, 11.13, 0.92]], "Ge": [[2.02, 9.23, 13.8], [4.17, 4.75, 4.62], [10.63, 6.62, 13.17], [5.12, 7.23, 1.11], [10.3, 2.5, 13.68], [11.37, 6.33, 10.71], [2.66, 7.47, 1.86], [11.03, 8.91, 1.52], [7.93, 3.85, 3.27], [4.8, 2.02, 1.04], [13.74, 12.42, 6.84], [2.15, 10.86, 10.07], [4.57, 1.78, 7.34], [9.09, 11.32, 1.02], [12.81, 8.98, 8.01], [8.38, 3.26, 0.77], [9.93, 11.35, 6.82], [9.22, 1.74, 9.94], [6.14, 3.67, 7.95], [11.74, 10.74, 5.14], [11.91, 3.72, 8.35], [7.19, 13.46, 8.01], [13.06, 0.81, 0.98], [0.29, 0.42, 9.78], [2.21, 1.0, 12.75], [4.05, 12.67, 5.85], [14.18, 7.8, 13.59], [8.66, 8.51, 8.64], [6.63, 11.04, 8.19], [0.03, 6.06, 7.01], [11.86, 3.46, 2.82], [2.75, 0.86, 9.04]], "Te": [[6.45, 2.38, 13.41], [1.13, 0.53, 2.12], [10.86, 10.32, 9.09], [3.98, 12.96, 10.16], [1.17, 9.6, 2.06], [10.36, 8.89, 4.02], [1.35, 11.64, 12.76], [13.09, 12.44, 3.64], [8.65, 12.4, 3.4], [1.4, 5.8, 0.22], [14.04, 12.18, 9.6], [12.57, 1.08, 8.12], [2.96, 2.61, 5.42], [8.3, 5.76, 14.18], [6.97, 0.46, 10.29], [8.79, 3.37, 7.89], [0.28, 3.67, 7.92], [11.47, 10.45, 12.56], [4.55, 4.64, 2.01], [6.29, 5.38, 5.94], [10.18, 5.26, 3.48], [10.41, 14.26, 12.97], [2.64, 6.97, 4.58], [7.25, 12.4, 13.83], [11.79, 6.69, 7.33], [1.71, 13.79, 6.22], [4.13, 10.56, 7.43], [3.33, 2.54, 11.02], [0.04, 3.85, 3.76], [6.1, 8.0, 3.48]]}}, "density": {"method": "The volume that VASP's r²SCAN+rVV10 gave after the learned potential's quench.", "known_error": "It was about 4% under the measured density in 32 chalcogenide glasses and films.", "g_per_cm3": 5.12}, "thermal_conductivity": {"method": "Calculated by the harmonic theory of Allen and Feldman, in r²SCAN+rVV10 without spin, by our plane-wave PAW DFT code. That relaxed the cell's atoms again at its volume, to 0.003 eV/Å, and found its force constants by perturbation theory, at 300 eV and Γ. They were interpolated to 4×4×4 wavevectors. The long-ranged forces of the Born charges are left out in this cell, where the filled and empty levels at that k-point, which may be a defect's, lie within 0.5 eV, and the levels there are smeared by 0.05 eV. A mode's diffusivity sums its couplings to the others by the heat flux, and we gave that sum's delta function a Gaussian's standard deviation of 0.41 meV, which is four spacings of the lower half of the modes. The modes have Bose–Einstein statistics, and the structure is frozen at every temperature. Anharmonicity, the long free paths of sound waves, any electrons' heat and a film's interfaces are left out.", "known_error": "It usually reads low, and it failed its check on changes. For about 35 chalcogenide glasses and films at room temperature, it gave a median of about 0.75 of the measured value, and 0.6 to 1.15 for eight in ten. Most bulk selenides read about 0.7, as did Ge₂Sb₂Te₅, the best-measured film, while one laboratory's films and two Te-rich glasses mostly read high. It followed the changes among bulk Ge–Ga–Se glasses, but among like tellurides it did worse than assuming none. Other temperatures are unchecked, and many such glasses soften or crystallise below 600 K.", "at_300_k_w_per_m_k": 0.154, "along_x_y_and_z_at_300_k_w_per_m_k": [0.157, 0.16, 0.146], "by_temperature_w_per_m_k": {"100 K": 0.141, "150 K": 0.149, "200 K": 0.152, "250 K": 0.154, "300 K": 0.154, "400 K": 0.155, "500 K": 0.156, "600 K": 0.156}}, "run_times": ["r²SCAN+rVV10 relaxation, perturbation theory and Allen–Feldman sums in our DFT code (100 atoms): 902 s on 16 vCPUs (AMD EPYC)."]}